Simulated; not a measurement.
{"formula": "SrPt2Ge2", "space_group": "P4/nmm", "property": "surface energy and work function", "of": {"face": "(1 0 1)", "termination": "half a plane of Sr, with PtGe at 1.00 Å beneath it as cut"}, "method": {"name": "r²SCAN on a slab", "program": "dft", "known_error": "In our r²SCAN tests, work functions were 0.2 eV too low on average and up to 0.7 (37 faces of 16 crystals), and five elements' mean surface energies within 21% of measurement; compounds' are untested."}, "notes": ["The surface stress is rough: in our test on one face of a metal, it went from 0.8 to 1.9 N/m with the mesh and the thickness.", "The cut leaves half of one plane on each side, and a face that ends in a whole plane can have very different values.", "The slab is bare and stoichiometric. A learned potential (PET-OMat) chose its cut and starting positions, from which r²SCAN relaxed it, with its middle held. A reconstruction may have been missed, and no other thickness was tried.", "The values leave out spin–orbit coupling."], "structure": {"origin_choice": 2, "cell": {"a": 4.426, "c": 10.052}, "sites": [["Sr", "2c", 0.25, 0.25, 0.2533], ["Pt", "2a", 0.75, 0.25, 0], ["Pt", "2c", 0.25, 0.25, 0.6226], ["Ge", "2b", 0.75, 0.25, 0.5], ["Ge", "2c", 0.25, 0.25, 0.8751]], "relaxed_in": "r²SCAN", "starting_structure": "a calculated one from the Materials Cloud three-dimensional crystals database, as copied in the data set Massive Atomic Diversity", "slab": {"atoms": 30, "thickness_A": 12.2, "surface_cell": {"a": 4.43, "b": 10.98, "gamma": 90.0}}}, "values": {"surface_energy_J_per_m2": 1.01, "work_function_eV": 2.97, "tensile_surface_stress_averaged_over_directions_N_per_m": 1.2, "outer_atoms_move_out_from_slab_middle_A": {"Sr": -0.19}}, "ground_state": {"method": "r²SCAN", "program": "dft", "energy_above_hull_meV_per_atom": 9, "magnetic_order": "none"}, "notes_on_the_results": {"notes": ["The cut breaks 20.6 Sr–Pt (3.37 Å), 12.3 Sr–Ge (3.32 to 3.39 Å), 8.2 Pt–Ge (2.53 to 2.54 Å) and 4.1 Pt–Pt (3.13 Å) bonds per nm², for the two new faces together.", "Another cut of this face gives 1.02 J/m², as the mean of its two sides.", "The remaining notes are on the crystal's structure and ground state.", "The crystal lies 9 meV per atom above another structure of this formula, one built by analogy with a form of CaPt₂Ge₂, in space group P2_1/c."]}, "run_times": {"this_property": ["The learned potential PET-OMat, first guess at the structure, which DFT may not use (10 atoms): 8 s on 4 vCPUs (Intel Xeon).", "The learned potential PET-OMat, screening and relaxations of candidate slabs, 3 runs (at most 112 atoms): from 51 s (1 face) to 4.2 min (13 faces) on 16 vCPUs (Intel Xeon), summing to 6.2 min.", "r²SCAN relaxation in a fixed cell, 5 runs (cell with vacuum): from 42 s (20 atoms, 81 k-points, 4 steps) to 1.9 min (30 atoms, 36 k-points, 5 steps) on 16 vCPUs (AMD EPYC), summing to 5.7 min.", "r²SCAN single point, 9 runs: from 15 s (10 atoms, 1,183 k-points) to 93 s (30 atoms, 65 k-points, cell with vacuum) on 16 vCPUs (AMD EPYC), summing to 6.0 min.", "Together these used 4.8 vCPU-hours.", "These runs were for 5 cuts of its faces together."]}}